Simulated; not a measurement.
{"formula": "Sc2Pt3Al9", "space_group": "C2/c", "property": "plasma frequency and Fermi velocity", "method": {"name": "r²SCAN", "program": "The DFT code and BoltzTraP2 26.3.1", "known_error": "In our tests on 28 metals, its plasma frequencies missed the measured ones by 13% in the median and were mostly too high, most of all in the magnets Fe and FeSn, at 1.7 and 2.6 times the measured."}, "notes": ["BoltzTraP2 interpolated the bands from 2557 irreducible k-points. The sums over the Fermi surface are at 300 K, without spin–orbit coupling. The plasma frequency is Drude's, unscreened. All electrons are taken to have one mean free path λ, which isn't calculated. Correlations that make electrons heavier are left out.", "These are the figures of the magnetic order that is given, and can change much with that order.", "The remaining notes are on the crystal's structure and ground state.", "r²SCAN can give a metal moments that are too large, or that the real one lacks, and can choose the wrong order."], "values": {"plasma_frequency_eV": 1.52, "rms_fermi_velocity_1e5_m_per_s": 2.38, "resistivity_times_mean_free_path_1e-16_ohm_m2": 56.4, "lowest_plasma_frequency_eV": 1.37, "highest_plasma_frequency_eV": 1.7, "resistivity_times_mean_free_path_along_best_axis_1e-16_ohm_m2": 43.3, "resistivity_times_mean_free_path_along_worst_axis_1e-16_ohm_m2": 74.1, "spin_polarisation_of_current_percent": 69}, "structure": {"cell": {"a": 13.042, "b": 7.509, "c": 10.196, "beta": 115.14}, "sites": [["Sc", "8f", 0.1689, 0.0839, 0.2498], ["Pt", "4c", 0.25, 0.25, 0], ["Pt", "8f", 0.0858, 0.2424, 0.5003], ["Al", "4e", 0, 0.3693, 0.25], ["Al", "8f", 0.0578, 0.0803, 0.9225], ["Al", "8f", 0.1049, 0.3131, 0.7485], ["Al", "8f", 0.1066, 0.4144, 0.0669], ["Al", "8f", 0.2259, 0.4153, 0.4247]], "relaxed_in": "r²SCAN", "starting_structure": "a calculated one from the Alexandria database"}, "ground_state": {"method": "r²SCAN", "program": "dft", "energy_above_hull_meV_per_atom": 36, "magnetic_order": "ferromagnetic"}, "notes_on_the_results": {"notes": ["The plasma frequency is 1.70 eV at 10° from the normal to the ab plane, 1.48 at 10° from a and 1.37 along b, with a root mean square of 1.52.", "The resistivity times λ is 43.3 × 10⁻¹⁶ Ω m² at 12° from c, 60.3 at 12° from the normal to the bc plane and 74.1 along b, with a harmonic mean of 56.4.", "The mean plasma frequency is 1.40 eV for the majority spin and 0.60 eV for the minority spin, which add in squares. In these sums the two spins have 0.24 and 0.01 states per eV and atom, with root-mean-square velocities of 2.24 and 4.08 × 10⁵ m/s. With one relaxation time, the current's spin polarisation is 69%, in favour of the majority spin."]}, "run_times": {"this_property": ["r²SCAN single point with band energies, 16 runs (28 atoms, 256 k-points, spin-polarised): from 53 s (bands at 325 k-points) to 2.4 min (bands at 320 k-points) on 16 vCPUs, summing to 29 min.", "BoltzTraP2, band interpolation and Boltzmann transport, 5 runs (28 atoms, 16 bands): from 4 s (140 irreducible k-points) to 32 s (2,557 irreducible k-points) on 4 vCPUs (Intel Xeon), summing to 52 s.", "Together these used 7.7 vCPU-hours."]}}